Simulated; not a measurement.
{"formula": "LiB6C", "space_group": "Amm2", "property": "electric field gradients and quadrupole couplings", "method": {"name": "r²SCAN", "program": "dft", "known_error": "In our tests on 74 crystals, 83 quadrupole couplings of various elements lay typically 10% from the measured ones, and within 25% four times in five, though small ones can be far off."}, "notes": ["The gradients are for atoms at rest. Vzz is the tensor's principal value of largest size. A coupling is the size of eQVzz/h, for the isotope's tabulated quadrupole moment Q (Stone, IAEA, INDC(NDS)-0833, 2021). A site's number counts its element's sites in the structure's order.", "The remaining notes are on the crystal's structure and ground state.", "The gap in r²SCAN is typically 20 to 30% too narrow, by our tests."], "caution": "Some of these results are doubtful; see the notes after them.", "structure": {"cell": {"a": 4.693, "b": 8.987, "c": 5.635}, "sites": [["Li", "4d", 0, 0.206, 0], ["B", "4c", 0.3171, 0, 0.0634], ["B", "4c", 0.3166, 0, 0.578], ["B", "4e", 0.5, 0.1694, 0.158], ["B", "4e", 0.5, 0.169, 0.4829], ["B", "8f", 0.1937, 0.0978, 0.3214], ["C", "4c", 0.146, 0, 0.8194]], "relaxed_in": "r²SCAN", "starting_structure": "a calculated one from the Materials Project"}, "values": {"sites": {"Li": {"Vzz_1e21_V_per_m2": -0.105, "asymmetry": 0.82, "isotope": "7Li", "quadrupole_coupling_size_MHz": 0.101, "highest_NQR_line_MHz": 0.056}, "B1": {"Vzz_1e21_V_per_m2": -0.91, "asymmetry": 0.78, "Vzz_axis": "at 14° to its shortest bond (to C)", "isotope": "11B", "quadrupole_coupling_size_MHz": 0.897, "highest_NQR_line_MHz": 0.491}, "B2": {"Vzz_1e21_V_per_m2": -1.05, "asymmetry": 0.74, "Vzz_axis": "towards a neighbouring C", "isotope": "11B", "quadrupole_coupling_size_MHz": 1.03, "highest_NQR_line_MHz": 0.561}, "B3": {"Vzz_1e21_V_per_m2": -1.3, "asymmetry": 0.02, "Vzz_axis": "towards a neighbouring B", "isotope": "11B", "quadrupole_coupling_size_MHz": 1.28, "highest_NQR_line_MHz": 0.639}, "B4": {"Vzz_1e21_V_per_m2": -1.19, "asymmetry": 0.01, "Vzz_axis": "towards a neighbouring B", "isotope": "11B", "quadrupole_coupling_size_MHz": 1.17, "highest_NQR_line_MHz": 0.585}, "B5": {"Vzz_1e21_V_per_m2": -0.49, "asymmetry": 0.28, "Vzz_axis": "at 63° to its shortest bond (to B)", "isotope": "11B", "quadrupole_coupling_size_MHz": 0.484, "highest_NQR_line_MHz": 0.245}, "C": {"Vzz_1e21_V_per_m2": 4.33, "asymmetry": 0.1}}}, "ground_state": {"method": "r²SCAN", "program": "dft", "energy_above_hull_meV_per_atom": 0, "magnetic_order": "none"}, "notes_on_the_results": {"notes": ["By Löwdin's projections, B2's p orbital along the axis of Vzz holds 0.84 electrons, and the two across it 0.74 each on average; B3's p orbital along the axis of Vzz holds 0.93 electrons, and the two across it 0.73 each on average; B4's p orbital along the axis of Vzz holds 0.93 electrons, and the two across it 0.74 each on average. These counts move charge from anions to cations, so they compare only between sites with like neighbours, and to about 0.03 electron. In our tests such counts followed large changes of a gradient, but not always those of about 10%.", "Where the asymmetry is near 1, Vzz's sign and axis say little."]}, "run_times": {"this_property": ["r²SCAN single point with electric field gradients (16 atoms, 360 k-points): 10 s on 4 vCPUs (AMD EPYC).", "r²SCAN single point (16 atoms, 360 k-points): 13 s on 4 vCPUs (AMD EPYC).", "Together these used 92 vCPU-seconds."]}}